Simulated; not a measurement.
{"formula": "Ca4AsP2", "space_group": "I-42d", "property": "band gap", "method": {"name": "HSE06, without phonons or spin–orbit coupling", "program": "dft", "known_error": "In our tests HSE06 closed several narrow gaps, of up to 0.3 eV, and an optical one of 0.75 eV. A zero can also be false where the real crystal has a lower symmetry."}, "structure": {"cell": {"a": 8.8, "c": 8.744}, "sites": [["Ca", "16e", 0.0705, 0.1783, 0.3083], ["As", "4a", 0, 0, 0], ["P", "8d", 0.3737, 0.25, 0.125]], "relaxed_in": "r²SCAN", "starting_structure": "a calculated one from the Alexandria database"}, "values": {"band_gap_eV": 0.0}, "ground_state": {"method": "r²SCAN", "program": "dft", "energy_above_hull_meV_per_atom": 68, "band_gap_eV": 0.0, "magnetic_order": "none"}, "run_times": {"this_property": ["HSE06 single point with band energies (14 atoms, 45 k-points, bands at 6 k-points): 41 s on 16 vCPUs (AMD EPYC)."]}}